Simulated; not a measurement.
{"formula": "Hf5Ru4Au", "space_group": "P4/mmm", "property": "Mössbauer parameters", "of": {"nucleus": "197Au"}, "method": {"name": "r²SCAN", "program": "dft", "known_error": "Those of linear gold(I) were 11 to 38% too small, and those of square-planar gold(III) up to 1.9 mm/s off, most of all where the measured one is near zero."}, "notes": ["Spin–orbit coupling is left out, which can move the gradients at and beside Hf and Au. In our tests it moved some heavy elements' by next to nothing, and Bi's in Bi₂Se₃ by over half.", "The line was fitted to shifts from −1.47 to +2.45 mm/s, so one outside that range may be further off."], "values": {"sites": {"Au": {"isomer_shift_mm_per_s": null, "quadrupole_splitting_mm_per_s": 0.29, "Vzz_1e21_V_per_m2": 2.72, "asymmetry": 0, "Vzz_axis": "along c"}}}, "structure": {"cell": {"a": 3.219, "c": 16.79}, "sites": [["Hf", "1a", 0, 0, 0], ["Hf", "2g", 0, 0, 0.1931], ["Hf", "2g", 0, 0, 0.3876], ["Ru", "2h", 0.5, 0.5, 0.0966], ["Ru", "2h", 0.5, 0.5, 0.2908], ["Au", "1d", 0.5, 0.5, 0.5]], "relaxed_in": "r²SCAN", "starting_structure": "a calculated one from the Alexandria database"}, "ground_state": {"method": "r²SCAN", "program": "dft", "energy_above_hull_meV_per_atom": 39, "magnetic_order": "none"}, "notes_on_the_results": {"notes": ["The parameters are for atoms at rest. Velocities are for the γ ray of 77.3 keV. The splitting has the sign of eQVzz, for the ground level's tabulated quadrupole moment Q of +547 mb (Stone, IAEA, INDC(NDS)-0833, 2021).", "At Au the isomer shift comes out as +5.17 mm/s.", "By Löwdin's projections in the DFT code, Au's d orbitals hold 9.53 electrons, and dxy + dx²−y² − (dxz + dyz)/2 − dz² is 0.00, with z along the axis of Vzz. These counts move charge from anions to cations, so they compare only between sites with like neighbours, and to about 0.03 electron. A positive imbalance makes Vzz more positive, but uneven p orbitals, which aren't counted, often outweigh it.", "The isomer shift is against a source in Pt, from the density at the nucleus by a straight line that is fitted to the measured shifts of 12 sites. It misses those by nearly a fifth of their range, so the shift isn't given as a value."]}, "run_times": {"this_property": ["r²SCAN single point with electric field gradients (10 atoms, 2,352 k-points): 79 s on 4 vCPUs (Intel Xeon).", "r²SCAN single point with electric field gradients on a coarser k-mesh as a check (10 atoms, 1,176 k-points): 2.1 min on 4 vCPUs (Intel Xeon).", "r²SCAN single point (10 atoms, 484 k-points): 75 s on 4 vCPUs (Intel Xeon).", "Together these used 19 vCPU-minutes."]}}